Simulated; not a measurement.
{"formula": "TiNb3O6", "space_group": "R-3", "property": "lattice thermal conductivity", "of": {"temperature_K": 600}, "method": {"name": "the phonons' Boltzmann equation with three-phonon, four-phonon and isotope scattering, and wave-like tunnelling between branches, on forces from r²SCAN+U", "program": "The DFT code, phono3py 4.13 and FourPhonon 1.3, with our own scripts for the force constants", "known_error": "In our test of r²SCAN near 300 K on 44 crystals that are bonded in three dimensions, it lay typically 13% above single crystals' measured values and 50% above polycrystals', and one in ten was off by a factor of 2."}, "notes": ["The crystal is taken as perfectly ordered, and any mixing of its elements on one kind of site, as in a solid solution, would usually lower the conductivity, and greatly if their masses differ widely.", "The conductivity is a mean over directions, for the perfect lattice as it is at 0 K, whether or not that survives to this temperature.", "The force constants were fitted to the forces in 70 randomly displaced supercells, with Born charges found by perturbation theory with r²SCAN+U.", "The strongest bonds set the cubic forces' share, which says little of a loosely held atom.", "The carriers' medians are weighted by the heat that each mode carries, and that of the free path needn't be the product of the other two. These medians follow whichever modes still carry the heat, so more scattering can raise them.", "Branches are counted from the lowest at each wavevector.", "The phonons' mesh has 441 wavevectors, and a listed mode's share of the heat is that of all its equivalent wavevectors together. The modes nearest Γ also stand for the longer waves that the mesh misses, so their shares, and those of the lowest frequencies, depend on the mesh.", "Tunnelling between branches is in the conductivity, and is left out of the shares of the heat and of the medians.", "The grains' walls are taken to scatter every phonon. The values by axis within one grain have the bulk crystal's tunnelling.", "An element's sites are numbered in the order in which the structure lists them.", "Wavevectors q are in the reciprocal axes of the conventional cell.", "The remaining notes are on the crystal's structure and ground state.", "In our tests on oxides, the gap in r²SCAN with a U missed measured ones by 0.5 eV on average, and was about as often too wide as too narrow."], "values": {"conductivity_W_per_m_K": 5.6, "conductivity_by_axis_W_per_m_K": {"a": 5.3, "b": 5.3, "c": 6.2}, "isotopically_pure_conductivity_W_per_m_K": 5.6, "conductivity_in_100_nm_grains_W_per_m_K": 3.7, "conductivity_by_axis_within_one_100_nm_grain_W_per_m_K": {"a": 3.5, "b": 3.5, "c": 4.1}, "frequency_below_which_heat_is_carried_in_100_nm_grains_cm-1": {"50%": 78, "90%": 196}, "percent_of_heat_by_the_lowest_three_branches_in_100_nm_grains": 85, "lattice_thermal_diffusivity_mm2_per_s": 1.9, "isochoric_heat_capacity_MJ_per_m3_K": 2.93, "heat_carriers": {"median_free_path_nm": 46, "median_speed_km_per_s": 3.9, "median_lifetime_ps": 11, "percent_of_heat_capacity_that_carries_half_the_heat": 0.49}, "frequency_below_which_heat_is_carried_cm-1": {"50%": 64, "90%": 128}, "percent_of_heat_by_frequency_cm-1": {"0 to 25": 7, "25 to 50": 30, "50 to 75": 23, "75 to 100": 19, "100 to 125": 9, "125 to 150": 3, "150 to 175": 1, "175 to 200": 1, "200 to 225": 1, "225 to 250": 1, "over 250": 4}, "percent_of_heat_by_branch": {"1": 40, "2": 26, "3": 24, "4": 1, "5": 1, "6": 1, "7 to 60": 7}, "modes_that_carry_the_most_heat": [{"branch": 1, "at": "q = (1/7, 0, 0)", "equivalent_wavevectors": 6, "frequency_cm-1": 24, "speed_km_per_s": 4.0, "lifetime_ps": 63, "percent_of_heat": 7.0}, {"branch": 3, "at": "q = (1/7, 0, 0)", "equivalent_wavevectors": 6, "frequency_cm-1": 48, "speed_km_per_s": 7.0, "lifetime_ps": 20, "percent_of_heat": 6.9}, {"branch": 1, "at": "q = (0, 1/7, 1/3)", "equivalent_wavevectors": 6, "frequency_cm-1": 36, "speed_km_per_s": 3.7, "lifetime_ps": 46, "percent_of_heat": 4.2}, {"branch": 2, "at": "q = (1/7, 0, 0)", "equivalent_wavevectors": 6, "frequency_cm-1": 30, "speed_km_per_s": 4.8, "lifetime_ps": 20, "percent_of_heat": 3.2}, {"branch": 2, "at": "q = (1/7, 0, 1/3)", "equivalent_wavevectors": 6, "frequency_cm-1": 39, "speed_km_per_s": 4.2, "lifetime_ps": 26, "percent_of_heat": 3.1}, {"branch": 1, "at": "q = (1/7, 0, 1/3)", "equivalent_wavevectors": 6, "frequency_cm-1": 34, "speed_km_per_s": 3.5, "lifetime_ps": 37, "percent_of_heat": 3.0}, {"branch": 3, "at": "q = (0, 0, 1/3)", "equivalent_wavevectors": 2, "frequency_cm-1": 53, "speed_km_per_s": 6.7, "lifetime_ps": 22, "percent_of_heat": 2.9}, {"branch": 3, "at": "q = (0, 1/7, 1/3)", "equivalent_wavevectors": 6, "frequency_cm-1": 71, "speed_km_per_s": 6.6, "lifetime_ps": 9.4, "percent_of_heat": 2.8}], "heat_capacity_weighted_anharmonic_linewidth_percent_of_frequency": 2.6, "cubic_forces_at_classical_thermal_displacements_percent_of_harmonic": 18, "four_phonon_percent_of_heat_carrying_phonons_scattering": 5, "tunnelling_percent_of_conductivity": 9}, "structure": {"cell": {"a": 7.934, "c": 14.419}, "sites": [["Ti", "6c", 0, 0, 0.2265], ["Nb", "18f", 0.0213, 0.2168, 0.4223], ["O", "18f", 0.027, 0.2062, 0.6733], ["O", "18f", 0.0771, 0.2376, 0.1665]], "relaxed_in": "r²SCAN+U (U = 1.4 eV on Ti)", "starting_structure": "a calculated one from the Materials Project"}, "ground_state": {"method": "r²SCAN+U", "program": "dft", "energy_above_hull_meV_per_atom": 0, "magnetic_order": "none"}, "notes_on_the_results": {"notes": ["The conductivity would be 5% higher without four-phonon scattering, and unchanged in the relaxation-time approximation.", "Our own correction for the longest sound waves, which phono3py's mesh samples poorly, gives 15% of the conductivity.", "Tunnelling isn't calculated again for the mean values without four-phonon scattering, with one isotope of each element and in grains, but is held at 0.48 W/(m K).", "By the fitted force constants, the lowest optical mode at Γ is 142 cm⁻¹, moving the atoms mostly perpendicular to c, with 67% of its kinetic energy on Nb and 32% on O (30% on O2); and the lowest mode of the waves that double the cell, at q = (1/2, 0, 1/2), is 66 cm⁻¹, moving the atoms mostly perpendicular to c, with 71% of its kinetic energy on Nb, 18% on O (10% on O1) and 11% on Ti.", "A separate calculation of its harmonic spectrum, by frozen waves, found no imaginary mode at its own wavevectors."]}, "run_times": {"this_property": ["Drawing of randomly displaced supercells: 3 s on 4 vCPUs (AMD EPYC).", "r²SCAN+U single point, 74 runs: from 12 s (60 atoms, 2×2×2 k-mesh) to 98 s (100 atoms, 2×2×2 k-mesh) on 16 vCPUs, summing to 33 min.", "r²SCAN+U DFPT permittivity and Born charges with their ground state (20 atoms, 80 k-points, 6×6×6 k-mesh for the field's response in a reduced basis): 7.1 min on 16 vCPUs (AMD EPYC).", "phono3py and FourPhonon, phonon Boltzmann transport with three-phonon scattering and randomly sampled four-phonon processes, after a fit of force constants to given forces (20 atoms, 441 three-phonon q-points): 4.7 min on 16 vCPUs (Intel Xeon).", "Together these used 12 vCPU-hours."]}}